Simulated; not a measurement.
{"formula": "TiAg3Zn4", "space_group": "P4/mmm", "property": "Bader charges", "method": {"name": "r²SCAN, with Bader's analysis of the density", "program": "our DFT code", "known_error": "In our tests on over 100 crystals, our DFT code's and VASP's mean charges of an element differed by 0.01 e in the median, and by about 0.3 e at most, in perchlorates, where our DFT code's match a calculation with all the electrons."}, "notes": ["Sites are numbered by element in the order of the structure's list, and are given only where an element's atoms differ by 0.05 e or more.", "A Bader charge is not an oxidation state: in a salt it's usually smaller, and in an alloy it also counts how the atoms share the space.", "Our own script averages the atoms' charges, and gives any maximum of the density on a bond between two like atoms of a non-metal or metalloid to those atoms.", "Electrons between the atoms, as in an electride, count as an atom's unless the density has a maximum there.", "The remaining notes are on the crystal's structure and ground state.", "r²SCAN can give a metal moments that are too large, or that the real one lacks, and can choose the wrong order."], "caution": "The crystal's structure or ground state is in some doubt; see the notes after the results.", "values": {"mean_charges_e": {"Ti": 1.04, "Ag": -0.27, "Zn": -0.06}, "charges_of_unlike_sites_e": {"Zn1": -0.38, "Zn2": 0.26}, "mean_basin_volumes_Å3": {"Ti": 12.3, "Ag": 17.6, "Zn": 14.8}}, "structure": {"cell": {"a": 2.891, "c": 14.856}, "sites": [["Ti", "1a", 0, 0, 0], ["Ag", "1b", 0, 0, 0.5], ["Ag", "2g", 0, 0, 0.25], ["Zn", "2h", 0.5, 0.5, 0.1259], ["Zn", "2h", 0.5, 0.5, 0.3741]], "relaxed_in": "r²SCAN", "starting_structure": "a calculated one from the Alexandria database"}, "ground_state": {"method": "r²SCAN", "program": "our DFT code", "energy_above_hull_meV_per_atom": 43, "magnetic_order": "antiferromagnetic", "kind_of_order_is_decided_in_this_method": false}, "notes_on_the_results": {"notes": ["The remaining notes are on the crystal's structure and ground state.", "The magnetic order is undecided, since the lowest states are too close to rank with confidence."]}, "run_times": {"this_property": ["Our DFT code, r²SCAN single point with Bader charges, 2 runs (16 atoms, 512 k-points, spin-polarised): 62 s to 1.9 min each on 16 vCPUs (AMD EPYC)."]}}